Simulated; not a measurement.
{"formula": "La2FeAuN", "space_group": "P4/mmm", "property": "Bader charges", "method": {"name": "r²SCAN, with Bader's analysis of the density", "program": "our DFT code", "known_error": "In our tests on over 100 crystals, our DFT code's and VASP's mean charges of an element differed by 0.01 e in the median, and by about 0.3 e at most, in perchlorates, where our DFT code's match a calculation with all the electrons."}, "notes": ["A Bader charge is not an oxidation state: in a salt it's usually smaller, and in an alloy it also counts how the atoms share the space.", "Our own script averages the atoms' charges, and gives any maximum of the density on a bond between two like atoms of a non-metal or metalloid to those atoms.", "Electrons between the atoms, as in an electride, count as an atom's unless the density has a maximum there.", "The values leave out spin–orbit coupling.", "The remaining notes are on the crystal's structure and ground state.", "r²SCAN can give a metal moments that are too large, or that the real one lacks, and can choose the wrong order.", "r²SCAN puts the magnetic metals Cr, Fe and Co too low in energy beside many of their compounds, so this crystal's energy above the hull may be too high."], "structure": {"cell": {"a": 5.321, "c": 3.695}, "sites": [["La", "2e", 0, 0.5, 0.5], ["Fe", "1a", 0, 0, 0], ["Au", "1c", 0.5, 0.5, 0], ["N", "1b", 0, 0, 0.5]], "relaxed_in": "r²SCAN", "starting_structure": "a calculated one from the Alexandria database"}, "values": {"mean_charges_e": {"La": 1.51, "Fe": 0.2, "Au": -1.55, "N": -1.67}, "mean_basin_volumes_Å3": {"La": 21.7, "Fe": 17.0, "Au": 31.1, "N": 13.0}}, "ground_state": {"method": "r²SCAN", "program": "our DFT code", "energy_above_hull_meV_per_atom": 93, "magnetic_order": "antiferromagnetic"}, "run_times": {"this_property": ["Our DFT code, r²SCAN single point with Bader charges (20 atoms, 256 k-points, spin-polarised): 2.4 min on 16 vCPUs (AMD EPYC)."]}}